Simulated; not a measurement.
{"material": "amorphous In₇₂Sn₂₈ oxide", "family": "amorphous oxide semiconductors", "design": {"base": "In", "second": "Sn", "second_percent": 28, "third": null, "third_percent": 0, "fourth": null, "fourth_percent": 0}, "nominal_atomic_percent": {"In": 27.27, "O": 62.12, "Sn": 10.61}, "method": "One cell of this glass, which learned potentials quenched from the melt and DFT then relaxed. One cell's values scatter about the glass's. Springs kept the hot anions from pairing. So fast a quench leaves more disorder than a real glass has, and the composition may really crystallise or unmix. VASP then calculated the cells in r²SCAN+rVV10 at one k-point, without spin. A cell counts as relaxed if no force is over 0.15 eV/Å. A learned potential proposes how the ions follow a strain or a field, and directions in which it slides are pinned. That can leave one cell's modulus a fifth too high. The moduli are Voigt's averages, an upper bound. Neighbours are counted within 1.32 times the cation's usual distance to its three nearest anions, and their means are over the cations. The mean bond length averages each kind of bond's median. The formation energy is from the elements' crystals and molecules, whose runs had their own cutoff and k-meshes, with no correction. The electrons' responses are plain r²SCAN's. ε∞ is from our DFT code, by perturbation theory on a 3×3×3 mesh, with the cells as VASP had relaxed them. The ions' part of κ is VASP's, with Born charges from a finite field at one k-point. The spectrum is VASP's, of independent electrons on a 3×3×3 mesh, with the empty bands raised by HSE06's shift. Tauc's line is fitted where α is 30,000 to 200,000 per cm, and no gap is given where it ends well below the cells' lowest transitions. The index is at 633 nm, from our DFT code's ε∞, with that spectrum's dispersion.", "check_against_measurements": {"summary": "Against measurements on dense films and bulk glasses of oxides and oxynitrides, this method's mean error, and its root-mean-square error in a change, were: density 1% low and 5% (45 cases); Young's modulus 18% low and 21% (29 cases); index 1% high and 3% (34 cases); dielectric constant κ 3% low and 37% (76 cases); Tauc gap 13% low and 23% (31 cases, and 1 with no value). Over amorphous materials of all sorts, they were 1% high and 2% for 50 bond lengths, and 1% high and 13% for 53 coordination numbers. No formation energy or thermal conductivity was compared. Those cases had ε∞ from VASP's finite field at one k-point, so the index and κ with our DFT code's ε∞ haven't been compared with measurements.", "properties": {"density": {"bar": "met", "least_change_taken_as_resolved": "12%"}, "Young's modulus": {"bar": "missed, with an error in a change of 21% (23% among films), against a bar of 11% and 64% for predicting no change", "least_change_taken_as_resolved": "26%"}, "refractive index": {"bar": "missed, with an error in a change of 4.1% among films, against a bar of 3.5% and 19% for predicting no change", "least_change_taken_as_resolved": "7%"}, "dielectric constant κ": {"bar": "missed, with an error in a change of 37% (45% among films), against a bar of 15% and 90% for predicting no change", "least_change_taken_as_resolved": "57%"}, "mean bond length": {"bar": "missed, with an error in a change of 2.7% among films, against a bar of 2% and 22% for predicting no change", "least_change_taken_as_resolved": "4%"}, "mean coordination number": {"bar": "missed, with an error in a change of 13% (15% among films), against a bar of 10% and 69% for predicting no change", "least_change_taken_as_resolved": "17%"}}}, "atoms_in_the_cell": {"In": 28, "O": 64, "Sn": 11}, "density_g_per_cm3": 6.888, "youngs_modulus_gpa": 125.575, "mean_coordination": 5.795, "mean_bond_length_angstrom": 2.145, "formation_energy_ev_per_atom": -1.79, "static_dielectric_constant": 14.662, "refractive_index": 2.183, "bulk_modulus_gpa": 128.037, "shear_modulus_gpa": 46.978, "electronic_dielectric_constant": 4.476, "hse06_gap_between_levels_at_gamma_ev": 2.22, "failures": [], "structure_from_the_learned_potential": {"cubic_cell_side_angstrom": 11.029, "positions_angstrom": {"In": [[0.095, 3.063, 8.135], [8.587, 3.732, 5.487], [2.62, 10.351, 10.156], [8.803, 9.123, 3.526], [4.173, 1.508, 3.552], [5.492, 9.13, 5.084], [9.297, 3.035, 0.429], [3.332, 4.804, 2.519], [10.597, 8.732, 9.167], [10.72, 6.292, 5.811], [7.782, 0.065, 9.689], [0.006, 9.361, 5.838], [5.745, 1.74, 6.567], [5.836, 5.539, 5.853], [0.496, 1.424, 4.912], [0.273, 3.993, 3.154], [6.067, 2.868, 1.035], [10.296, 10.612, 1.094], [5.677, 7.33, 2.167], [7.176, 3.313, 8.891], [2.761, 7.094, 4.505], [8.218, 1.521, 3.195], [2.692, 7.246, 7.74], [7.565, 6.813, 10.685], [1.378, 4.728, 10.666], [2.088, 10.164, 2.897], [6.093, 10.368, 1.721], [0.264, 7.286, 2.52]], "O": [[2.151, 3.075, 7.556], [3.335, 1.255, 10.92], [4.714, 10.891, 6.103], [0.748, 7.774, 4.696], [3.288, 3.993, 10.17], [3.875, 9.225, 8.597], [9.63, 10.309, 10.229], [7.368, 10.04, 5.917], [1.312, 8.726, 10.307], [4.059, 6.252, 1.195], [9.885, 4.607, 6.905], [8.417, 10.774, 2.115], [7.592, 1.742, 5.234], [6.812, 3.793, 6.806], [2.29, 8.171, 2.427], [7.593, 1.991, 10.704], [0.508, 5.133, 8.872], [7.88, 3.336, 2.098], [5.031, 2.321, 8.445], [6.16, 1.261, 2.524], [9.252, 8.078, 5.311], [4.209, 10.481, 3.122], [4.274, 5.35, 7.465], [7.66, 5.511, 8.941], [9.4, 3.525, 9.403], [5.646, 6.982, 9.717], [4.184, 2.521, 5.386], [1.262, 8.903, 7.538], [9.899, 2.55, 4.006], [1.618, 5.683, 3.333], [9.912, 5.201, 4.223], [9.799, 7.277, 7.619], [6.579, 8.486, 0.611], [10.025, 4.692, 1.51], [6.988, 5.862, 1.46], [9.881, 10.886, 4.812], [5.931, 10.805, 10.617], [4.373, 3.121, 2.202], [1.975, 1.276, 3.022], [9.2, 7.276, 2.468], [1.05, 6.417, 0.743], [3.986, 5.146, 4.689], [2.935, 6.549, 9.67], [7.583, 1.229, 7.93], [10.369, 1.7, 6.757], [6.425, 7.485, 6.327], [3.944, 9.084, 0.275], [7.277, 5.019, 4.362], [5.965, 4.166, 10.42], [1.412, 10.791, 0.871], [4.734, 7.473, 3.949], [7.254, 9.097, 8.801], [10.591, 1.684, 1.304], [3.491, 8.393, 6.07], [10.891, 9.439, 2.696], [9.572, 7.089, 10.235], [1.812, 5.897, 6.319], [1.4, 3.315, 4.863], [1.674, 3.684, 1.528], [1.102, 2.529, 10.04], [1.68, 10.687, 5.324], [9.596, 9.889, 7.457], [6.7, 9.02, 3.291], [2.422, 0.469, 8.37]], "Sn": [[3.159, 2.256, 9.134], [8.741, 0.469, 6.424], [2.989, 10.208, 6.909], [2.621, 7.575, 0.442], [4.598, 5.329, 9.522], [2.884, 4.083, 6.01], [8.065, 8.433, 6.978], [5.464, 8.966, 9.862], [8.463, 5.368, 2.722], [1.623, 1.767, 0.96], [9.609, 5.597, 8.789]]}}, "structure_relaxed_by_dft": {"cubic_cell_side_angstrom": 11.016, "positions_angstrom": {"In": [[0.091, 3.047, 8.131], [8.55, 3.739, 5.468], [2.63, 10.349, 10.16], [8.788, 9.104, 3.51], [4.185, 1.504, 3.565], [5.469, 9.141, 5.05], [9.3, 3.012, 0.42], [3.33, 4.798, 2.516], [10.592, 8.738, 9.14], [10.717, 6.267, 5.797], [7.775, 0.075, 9.68], [0.002, 9.347, 5.826], [5.74, 1.742, 6.559], [5.808, 5.55, 5.817], [0.495, 1.422, 4.916], [0.267, 3.979, 3.155], [6.059, 2.866, 1.031], [10.302, 10.58, 1.087], [5.672, 7.309, 2.162], [7.163, 3.324, 8.868], [2.765, 7.085, 4.497], [8.22, 1.508, 3.182], [2.68, 7.23, 7.725], [7.553, 6.801, 10.651], [1.335, 4.715, 10.68], [2.09, 10.142, 2.941], [6.086, 10.348, 1.709], [0.264, 7.266, 2.534]], "O": [[2.144, 3.069, 7.561], [3.345, 1.267, 10.923], [4.701, 10.89, 6.105], [0.748, 7.764, 4.693], [3.255, 4.0, 10.166], [3.877, 9.227, 8.588], [9.647, 10.338, 10.193], [7.346, 10.041, 5.912], [1.309, 8.732, 10.302], [4.053, 6.239, 1.179], [9.872, 4.58, 6.887], [8.41, 10.75, 2.087], [7.576, 1.739, 5.218], [6.788, 3.804, 6.781], [2.31, 8.156, 2.44], [7.578, 1.995, 10.686], [0.52, 5.129, 8.858], [7.879, 3.33, 2.092], [5.021, 2.321, 8.434], [6.156, 1.25, 2.517], [9.231, 8.066, 5.292], [4.221, 10.443, 3.174], [4.254, 5.347, 7.455], [7.657, 5.515, 8.906], [9.389, 3.527, 9.39], [5.635, 6.977, 9.685], [4.169, 2.52, 5.395], [1.259, 8.894, 7.532], [9.884, 2.549, 4.014], [1.607, 5.669, 3.342], [9.891, 5.2, 4.204], [9.802, 7.265, 7.585], [6.579, 8.47, 0.604], [10.029, 4.681, 1.487], [6.976, 5.84, 1.434], [9.863, 10.877, 4.792], [5.92, 10.8, 10.597], [4.382, 3.119, 2.215], [1.992, 1.276, 3.04], [9.181, 7.262, 2.452], [1.043, 6.419, 0.753], [3.968, 5.123, 4.679], [2.929, 6.565, 9.661], [7.58, 1.241, 7.92], [10.379, 1.66, 6.769], [6.41, 7.485, 6.307], [3.953, 9.075, 0.283], [7.252, 5.029, 4.332], [5.945, 4.165, 10.401], [1.431, 10.769, 0.901], [4.76, 7.415, 3.966], [7.254, 9.09, 8.786], [10.585, 1.67, 1.328], [3.487, 8.39, 6.058], [10.885, 9.42, 2.705], [9.561, 7.103, 10.198], [1.801, 5.885, 6.312], [1.387, 3.312, 4.874], [1.682, 3.675, 1.547], [1.08, 2.512, 10.055], [1.681, 10.672, 5.319], [9.581, 9.88, 7.442], [6.691, 9.004, 3.277], [2.415, 0.476, 8.37]], "Sn": [[3.158, 2.259, 9.134], [8.729, 0.471, 6.412], [2.984, 10.199, 6.913], [2.615, 7.575, 0.446], [4.571, 5.33, 9.513], [2.874, 4.075, 6.015], [8.047, 8.425, 6.961], [5.462, 8.958, 9.841], [8.453, 5.358, 2.697], [1.634, 1.758, 0.984], [9.608, 5.597, 8.763]]}}, "run_times": ["r²SCAN response to a field in our DFT code, 4 runs (103 atoms): 31 to 38 s each on one H100."]}